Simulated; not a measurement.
{"formula": "Li2Cu2NpTe4", "space_group": "C2/m", "property": "plasma frequency and Fermi velocity", "method": {"name": "r²SCAN+rVV10", "program": "The DFT code and BoltzTraP2 26.3.1", "known_error": "In our tests on 28 metals, its plasma frequencies missed the measured ones by 13% in the median and were mostly too high, most of all in the magnets Fe and FeSn, at 1.7 and 2.6 times the measured."}, "notes": ["BoltzTraP2 interpolated the bands from 296 irreducible k-points. The sums over the Fermi surface are at 300 K, without spin–orbit coupling. The plasma frequency is Drude's, unscreened. All electrons are taken to have one mean free path λ, which isn't calculated. Correlations that make electrons heavier are left out.", "In reality an actinide's 5f bands are much changed by spin–orbit coupling and by correlation, which are left out, so these figures are only a rough guide wherever those bands reach the Fermi level.", "These are the figures of the magnetic order that is given, and can change much with that order.", "The remaining notes are on the crystal's structure and ground state.", "A partly filled 5f shell has several states in r²SCAN, and a calculation can end in one that is up to 0.1 eV per atom above the lowest, with another gap and another ranking of the magnetic orders. In our tests, r²SCAN's volumes for metals with moments on uranium, plutonium or americium ran from 6% too small to 15% too large.", "The ground state's moments on neptunium are the spins alone, without the orbital moments that spin–orbit coupling brings. The real moments on neptunium, and their order, may be quite different, and in many such metals they vanish.", "DFT can miss strong correlation in the 5f bands of neptunium, so the real states at the Fermi level may be quite different.", "r²SCAN+rVV10 can give a metal moments that are too large, or that the real one lacks, and can choose the wrong order."], "values": {"plasma_frequency_eV": 2.18, "rms_fermi_velocity_1e5_m_per_s": 3.98, "resistivity_times_mean_free_path_1e-16_ohm_m2": 43.5, "lowest_plasma_frequency_eV": 1.04, "highest_plasma_frequency_eV": 3.2, "resistivity_times_mean_free_path_along_best_axis_1e-16_ohm_m2": 22.5, "resistivity_times_mean_free_path_along_worst_axis_1e-16_ohm_m2": 135, "spin_polarisation_of_current_percent": 52}, "structure": {"cell": {"a": 15.653, "b": 4.086, "c": 8.331, "beta": 121.06}, "sites": [["Li", "4i", 0.1177, 0, 0.68], ["Cu", "4i", 0.313, 0, 0.0115], ["Np", "2a", 0, 0, 0], ["Te", "4i", 0.2301, 0, 0.2203], ["Te", "4i", 0.4948, 0, 0.7231]], "relaxed_in": "r²SCAN+rVV10", "starting_structure": "a calculated one from the Alexandria database"}, "ground_state": {"method": "r²SCAN+rVV10", "program": "dft", "energy_above_hull_meV_per_atom": 67, "magnetic_order": "ferromagnetic"}, "notes_on_the_results": {"notes": ["The plasma frequency is 3.20 eV along b, 1.73 at 8° from the normal to the bc plane and 1.04 at 8° from c, with a root mean square of 2.18.", "The resistivity times λ is 22.5 × 10⁻¹⁶ Ω m² along b, 58.7 at 9° from the normal to the bc plane and 135 at 9° from c, with a harmonic mean of 43.5.", "The mean plasma frequency is 1.90 eV for the majority spin and 1.07 eV for the minority spin, which add in squares. In these sums the two spins have 0.25 and 0.05 states per eV and atom, with root-mean-square velocities of 3.78 and 4.96 × 10⁵ m/s. With one relaxation time, the current's spin polarisation is 52%, in favour of the majority spin."]}, "run_times": {"this_property": ["r²SCAN+rVV10 single point with band energies, 3 runs (9 atoms, 400 k-points, spin-polarised): from 1.9 min (bands at 104 k-points) to 4.2 min (bands at 296 k-points) on 16 vCPUs (Intel Xeon), summing to 8.8 min.", "BoltzTraP2, band interpolation and Boltzmann transport, 2 runs (9 atoms, 7 bands): 3 s (104 irreducible k-points) and 3 s (296 irreducible k-points) on 4 vCPUs (Intel Xeon).", "Together these used 2.3 vCPU-hours."]}}